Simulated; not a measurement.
{"formula": "Cu2ZrS3", "space_group": "C2/m", "property": "Seebeck coefficient against doping and temperature", "of": {"carriers": "holes"}, "method": {"name": "Boltzmann equation at a constant relaxation time, on r²SCAN's bands with spin–orbit coupling", "program": "The DFT code and BoltzTraP2 26.3.1", "known_error": "In our tests on 18 doped crystals with gaps under 1 eV in r²SCAN, it missed 76 measured coefficients by 24 μV/K in the median, and nine in ten by under 100. Our checks add no k-points between the lines that a note describes, so a value can occasionally be off by several times what they show, above all where many bands cross near an edge, as in a supercell."}, "notes": ["Each mass is that of one parabolic band with as many holes and the same conductivity or Seebeck coefficient. Those are of the holes alone, and count the undoped crystal's own among them.", "While one sign of carrier conducts, the coefficient depends on how the relaxation time changes with energy, and not on its length. The second set of values has scattering in proportion to the density of states, which in doped crystals missed measurements by more, nearly always falling short, and sometimes had the wrong sign.", "Doping only moves the Fermi level in the static crystal's bands, which is crude at 10²¹ per cm³. Phonon drag and polarons are left out, and whether the crystal can be so doped or so heated isn't calculated.", "The remaining notes are on the crystal's structure and ground state.", "r²SCAN puts Cu's and Ag's filled d levels too high, so such a compound's gap is typically 0.6 to 1.1 eV too narrow, and can close."], "caution": "Some of these results are doubtful; see the notes after them.", "structure": {"cell": {"a": 18.427, "b": 3.754, "c": 6.569, "beta": 95.94}, "sites": [["Cu", "4i", 0.043, 0, 0.1742], ["Cu", "4i", 0.2959, 0, 0.5403], ["Zr", "4i", 0.3507, 0, 0.9608], ["S", "4i", 0.0841, 0, 0.8429], ["S", "4i", 0.2429, 0, 0.2193], ["S", "4i", 0.4158, 0, 0.6529]], "relaxed_in": "r²SCAN", "starting_structure": "a calculated one from the Alexandria database"}, "values": {"net_doping_per_cm3": [1e+18, 1e+19, 1e+20, 1e+21], "seebeck_coefficient_microvolt_per_K": {"300 K": [638, 440, 247, 91], "600 K": [552, 533, 338, 158], "900 K": [-138, 261, 383, 199]}, "seebeck_coefficient_with_scattering_by_density_of_states_microvolt_per_K": {"300 K": [583, 385, 193, 62], "600 K": [66, 475, 291, 124], "900 K": [-384, -184, 318, 162]}, "seebeck_coefficient_by_axis_microvolt_per_K": {"best conducting": {"300 K": [637, 439, 245, 87], "600 K": [561, 528, 333, 152], "900 K": [-142, 258, 377, 193]}, "second": {"300 K": [624, 426, 232, 84], "600 K": [510, 522, 329, 153], "900 K": [-178, 217, 375, 194]}, "third": {"300 K": [759, 561, 360, 139], "600 K": [593, 608, 411, 208], "900 K": [null, 382, 439, 243]}}, "conductivity_over_relaxation_time_1e18_per_ohm_m_s": {"300 K": [0.018, 0.18, 1.7, 13], "600 K": [0.016, 0.14, 1.3, 12], "900 K": [0.18, 0.19, 1.2, 11]}, "conductivity_over_relaxation_time_by_axis_1e18_per_ohm_m_s": {"best conducting": {"300 K": [0.039, 0.38, 3.7, 27], "600 K": [0.034, 0.29, 2.8, 24], "900 K": [0.36, 0.39, 2.4, 22]}, "second": {"300 K": [0.013, 0.13, 1.2, 7.6], "600 K": [0.011, 0.087, 0.84, 7.1], "900 K": [0.12, 0.12, 0.73, 6.6]}, "third": {"300 K": [0.0019, 0.019, 0.21, 3.3], "600 K": [0.0038, 0.032, 0.32, 3.7], "900 K": [0.045, 0.055, 0.38, 4.1]}}, "undoped_seebeck_coefficient_microvolt_per_K": {"600 K": -254, "900 K": -185}, "undoped_seebeck_coefficient_with_scattering_by_density_of_states_microvolt_per_K": {"600 K": -560, "900 K": -391}, "undoped_seebeck_coefficient_by_axis_microvolt_per_K": {"best conducting": {"600 K": -230, "900 K": -190}, "second": {"600 K": -321, "900 K": -219}, "third": {"600 K": -243, "900 K": null}}, "undoped_conductivity_over_relaxation_time_1e18_per_ohm_m_s": {"600 K": 0.011, "900 K": 0.18}, "undoped_conductivity_over_relaxation_time_by_axis_1e18_per_ohm_m_s": {"best conducting": {"600 K": 0.022, "900 K": 0.38}, "second": {"600 K": 0.0083, "900 K": 0.13}, "third": {"600 K": 0.0029, "900 K": 0.046}}, "undoped_carriers_of_each_sign_per_cm3": {"600 K": 2.4e+17, "900 K": 4.4e+18}, "fermi_level_below_the_valence_band_top_eV": {"300 K": [-0.13, -0.07, -0.01, 0.09], "600 K": [-0.32, -0.2, -0.08, 0.07], "900 K": [-0.41, -0.34, -0.17, 0.03]}, "conductivity_mass_in_electron_masses": {"300 K": [1.6, 1.6, 1.7, 2.2], "600 K": [2.1, 2.1, 2.1, 2.4], "900 K": [2.4, 2.4, 2.4, 2.6]}, "seebeck_mass_in_electron_masses": {"300 K": [3.1, 3.1, 3.1, 3.2], "600 K": [3.2, 3.2, 3.2, 3.3], "900 K": [3.2, 3.2, 3.2, 3.2]}, "highest_power_factor_over_relaxation_time_1e10_W_per_m_K2_s": {"300 K": 13, "600 K": 29, "900 K": 44}, "doping_at_that_power_factor_per_cm3": {"300 K": 3e+20, "600 K": 1e+21, "900 K": 1e+21}, "seebeck_coefficient_at_that_power_factor_microvolt_per_K": {"300 K": 157, "600 K": 158, "900 K": 199}, "gap_of_these_bands_eV": 0.7}, "ground_state": {"method": "r²SCAN", "program": "dft", "energy_above_hull_meV_per_atom": 0, "magnetic_order": "none"}, "notes_on_the_results": {"notes": ["The undoped crystal's own electrons and holes change the coefficient by 10 μV/K or more up to 10¹⁸ per cm³ at 600 K and up to 10¹⁹ at 900 K, and the second set's often at heavier doping and lower temperature too. Those values, of which some even have their sign reversed, hang on the gap, and on giving electrons and holes the same relaxation time. r²SCAN usually makes a gap too narrow.", "The bands have a gap of 0.70 eV, against a gap of 0.70 eV without spin–orbit coupling.", "Within 0.3 eV of their top, the valence bands have maxima at the zone-boundary point k = (1, 0, 0) (one valley), at a point near k = (0, 0.15, 0) (2 valleys, 0.07 eV lower), at a point near k = (0.65, 0, −0.13) (2 valleys, 0.07 eV lower), at a point near k = (0.06, 0, 0.2) (2 valleys, 0.12 eV lower) and further off at other points. Here k is in the reciprocal axes of the conventional cell. Valleys with a barrier of under 15 meV between them count as one. Where two bands cross, the interpolation can make the crossing look like a valley.", "The sums count the calculated bands' states within 1.2 eV of the band edges, with BoltzTraP2's limit on the Fermi function's argument (fd._FD_XMAX) set to 60. For the second set, our script finds the mean squared velocity at each energy in bins of 0.005 meV, on up to eight randomly shifted k-meshes.", "BoltzTraP2 interpolated the bands from 459 k-points that symmetry leaves distinct, and misses further points near the edges by about 1 meV. The crystal's lattice planes lie up to 9.2 Å apart, so each k-point near a band edge was put on a line of 16 across the zone, at right angles to those planes. As a check, the sums were repeated with lines of half as many, and with a Fourier series that is smoother from one line to the next, each time with other random shifts. That changes the given tables of Seebeck coefficients and conductivities by 3% or less, with a coefficient's size taken as at least 86 μV/K and at most 500. Any that it changes by over 5%, or doesn't give, is null, as is an axis's coefficient wherever its conductivity is. So is any mass or power factor that rests on one, or itself changes by over 10%, or whose best doping isn't settled.", "The undoped values hang on the gap, and the coefficient above all on the assumption that electrons and holes have the same relaxation time. At 300 K so few carriers cross the gap that they aren't given.", "The values without an axis are for grains of all orientations side by side. In so low a symmetry the axes are the conductivity's principal ones, which are found anew at each doping and temperature. It can conduct under 5% as well along the third as it does at best, so the coefficient there is of little use, and a few carriers of the other sign can set it.", "The highest power factor is sought among the dopings of 10¹⁷ to 10²¹ per cm³ that give the coefficient the carriers' own sign, and leave the Fermi level within 0.5 eV of the gap. At 600 and 900 K it is still rising at one of those limits."]}, "run_times": {"this_property": ["r²SCAN+SOC single point with band energies, 2 runs (12 atoms, 96 k-points): 28 s (bands at 58 k-points) and 28 s (bands at 116 k-points) on 16 vCPUs (AMD EPYC).", "r²SCAN+SOC single point with band energies, 2 runs (12 atoms, 96 k-points): 48 s (bands at 159 k-points) and 6.0 min (bands at 160 k-points) on 16 vCPUs (Intel Xeon).", "BoltzTraP2, band interpolation and Boltzmann transport, 3 runs (12 atoms, 10 bands): from 11 s (233 irreducible k-points) to 16 s (459 irreducible k-points) on 4 vCPUs (AMD EPYC), summing to 38 s.", "BoltzTraP2, band interpolation and search for valleys (12 atoms, 10 bands, 146 irreducible k-points): 2 s on 4 vCPUs (AMD EPYC).", "Together these used 2.1 vCPU-hours."]}}